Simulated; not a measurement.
{"property": "how strain changes a hop's barrier", "host": "zinc-blende AlAs", "formula": "AlAs", "defect": "an interstitial Sn", "symbol": "Sn_i", "method": "Plane-wave PAW DFT, in a supercell of 256 sites with one k-point away from Γ, Gaussian smearing of 0.01 eV and no symmetry, at 0 K and without vibrations, dispersion or spin–orbit coupling. The starts are the lowest form and the highest saddle of the lowest path for long-range travel that a search with elastic bands had found in r²SCAN, without strain and with an older build. r²SCAN relaxed the atoms to 0.005 eV/Å without strain, and to 0.01 at each strain of the series. The saddle, to twice those forces, came from a minimum-mode search that tested its curvature and order once but not its ends, and was mostly followed by relaxations across that mode and our own Newton steps along it. HSE06 and PBEsol each moved the atoms again, without strain. Each method has its own lattice and elastic constants, and its cutoff's middle is 450 eV in r²SCAN, 390 eV in HSE06 and 390 eV in PBEsol. Each relaxed cell was searched for lower electronic states. A strained one starts from the unstrained structure and magnetic order, so another form may come lower under strain. Dipoles come from the stress less the perfect supercell's, averaged over the defect's own symmetry. Charged formation energies have Kumagai and Oba's correction, with r²SCAN's static permittivity and its slope in the strain. Their dipoles take the band edge's own slope, in place of the program's estimated offset. A barrier is a plain difference of energies.", "known_error": "This kind missed its check against measurements. The main methods missed five measured migration volumes, all small, by 93% of their mean size on average. Only one was in a host with a gap, germanium, where r²SCAN has the right sign but over twice the size. No saddle's anisotropy was checked. A migration volume can depend on the supercell's size, mostly in oxides and Ge. In r²SCAN a larger supercell changed 13 of 77 migration volumes by over 10% and 0.5 Å³, with a median of 19% among those. Ten of them were among the 32 in oxides, and two among the five in Ge.", "definitions": "Strain and stress are positive in tension. The conventional cell's a lies along x and its b in the plane of x and y, and tensors are listed as xx, yy, zz, yz, xz and xy. The elastic dipole is minus the formation energy's slope in the strain, with the atoms' chemical potentials fixed. The relaxation volume is that energy's slope in the pressure, where 1 Å³ is 6.24 meV/GPa. It's the crystal's change of volume at a fixed number of sites. An atom's listed neighbours are only its nearest, and may leave out bonds that are over about a tenth longer. A charged defect's values depend on where its electrons go, and have the Fermi level tied to the valence band's top unless they name the conduction band. Where a strain splits either edge, dipoles and slopes take its mean. The barrier is the saddle's energy over the lowest form's, which needn't lie beside it, and leaves out the defect's formation. The migration dipole is the saddle's less the mean over the lowest form's orientations, and a positive migration volume means that pressure raises the barrier. Under biaxial strain the crystal is a film on the named plane with a free face, and under uniaxial stress a bar along the named direction with free sides, both by linear elasticity. Slopes are for the printed orientation under each equivalent plane or direction. The series takes at each sign the one that lowers the energy most, as if the defect could turn, and does so for the form and the saddle separately, so it gives the easiest copy of this hop, which needn't be enough for long-range travel. The barrier's slopes hold only while a strain splits the lowest form's orientations by less than kT.", "notes": ["Another saddle on the path lay within 0.15 eV of this one, and could become the highest under strain.", "This charge needn't be the stable one at a given Fermi level."], "host_crystal": {"space_group": "F-43m", "a_b_c_Å": {"r²SCAN": [5.679, 5.679, 5.679], "HSE06": [5.683, 5.683, 5.683], "PBEsol": [5.674, 5.674, 5.674]}, "volume_per_atom_Å3": {"r²SCAN": 22.89, "HSE06": 22.94, "PBEsol": 22.84}, "bulk_modulus_GPa": {"r²SCAN": 76, "HSE06": 76, "PBEsol": 72}, "elastic_constants_in_r²SCAN_GPa": {"C11": 116, "C12": 55, "C44": 58}, "band_gap_eV": {"r²SCAN": 1.81, "HSE06": 2.09, "PBEsol": 1.34}, "gap_under_pressure_meV_per_GPa": {"r²SCAN": -19.6, "HSE06": -21.4, "PBEsol": -23.3}}, "lowest_form": {"charge": 2, "net_spin_μB": 0, "structure_in_r²SCAN": {"point_group_within_0.04_Å": "-43m", "in_words": "One Sn lies between the sites, with 4 Al at 2.73 to 2.74 Å and 6 As at 2.91 to 2.92 Å.", "nearest_atoms_Å": ["Sn 0.00 0.00 0.00", "Al -1.58 1.58 1.58", "Al -1.58 -1.58 -1.58", "Al 1.58 1.58 -1.58", "Al 1.58 -1.58 1.58", "As -2.91 0.00 0.00", "As 0.00 -2.92 0.00", "As 2.91 0.00 0.00", "As 0.00 2.91 0.00", "As 0.00 0.00 2.91", "As 0.00 0.00 -2.91"]}, "Bader_charges_and_volumes_in_r²SCAN": "Sn +0.38 e and 20.4 Å³; the perfect host's Al +2.11 e and 7.2 Å³; the perfect host's As -2.11 e and 38.6 Å³", "elastic_dipole_eV": {"r²SCAN": [12.6, 12.6, 12.6, 0.0, 0.0, 0.0], "HSE06": [12.3, 12.3, 12.3, 0.0, 0.0, 0.0], "PBEsol": [11.6, 11.6, 11.6, 0.0, 0.0, 0.0]}, "relaxation_volume_Å3": {"r²SCAN": 26.6, "HSE06": 26.0, "PBEsol": 25.8}, "relaxation_volume_with_the_Fermi_level_at_the_conduction_band_Å3": {"r²SCAN": 20.3, "HSE06": 19.2, "PBEsol": 18.4}}, "saddle": {"charge": 2, "net_spin_μB": 0, "structure_in_r²SCAN": {"point_group_within_0.04_Å": "m", "in_words": "One Sn has 2 As at 2.63 Å and 2 As at 3.00 to 3.14 Å, and lies 0.85 Å from a site of Al, which in the perfect crystal has 4 neighbours at a mean 2.46 Å. One Al lies between the sites, with 4 As at 2.42 to 2.53 Å. One As has 4 Al at 2.42 to 2.54 Å, and lies 0.64 Å from a site of As, which in the perfect crystal has 4 neighbours at a mean 2.46 Å. The host's other largest moves are As by 0.35 Å, As by 0.35 Å, Al by 0.31 Å and Al by 0.31 Å.", "nearest_atoms_Å": ["Sn -0.28 1.90 -0.27", "Al -0.67 -1.34 -0.67", "As 0.95 -0.56 0.94", "As -2.08 0.05 -2.07", "Al -0.74 -1.66 2.34", "Al 2.34 -1.66 -0.74", "As 0.66 -2.90 -2.16", "As -2.16 -2.90 0.66", "Al 2.10 1.38 2.10", "As 0.77 3.00 -2.43", "As -2.43 3.00 0.77"]}, "Bader_charges_and_volumes_in_r²SCAN": "Sn +0.62 e and 26.0 Å³; Al +2.05 e and 7.0 Å³; As -2.03 e and 34.4 Å³", "elastic_dipole_eV": {"r²SCAN": [11.5, 14.7, 11.5, -5.5, -1.3, -5.5], "HSE06": [11.0, 14.5, 11.0, -5.6, -1.3, -5.6], "PBEsol": [10.2, 12.8, 10.2, -5.1, -1.2, -5.1]}, "relaxation_volume_Å3": {"r²SCAN": 26.6, "HSE06": 25.9, "PBEsol": 24.7}, "relaxation_volume_with_the_Fermi_level_at_the_conduction_band_Å3": {"r²SCAN": 20.3, "HSE06": 19.0, "PBEsol": 17.2}}, "hop": {"largest_moves_between_its_ends": "Sn by (-0.8, -0.6, -0.9) Å", "barrier_eV": {"r²SCAN": 0.95, "HSE06": 0.97, "PBEsol": 0.9}, "migration_dipole_eV": {"r²SCAN": [-1.1, 2.2, -1.1, -5.5, -1.3, -5.5], "HSE06": [-1.2, 2.3, -1.2, -5.6, -1.3, -5.6], "PBEsol": [-1.4, 1.2, -1.4, -5.1, -1.2, -5.1]}, "migration_volume_Å3": {"r²SCAN": 0.0, "HSE06": -0.1, "PBEsol": -1.1}, "slopes_of_the_barrier": {"meV_per_%_of_biaxial_strain": {"(0 0 1), (1 0 0)": {"r²SCAN": -21, "HSE06": -22, "PBEsol": -13}, "(0 1 0)": {"r²SCAN": 42, "HSE06": 46, "PBEsol": 40}}, "meV_per_%_of_strain_under_uniaxial_stress": {"[1 1 0], [0 1 1]": {"r²SCAN": 46, "HSE06": 47, "PBEsol": 46}, "[1 -1 0], [0 1 -1]": {"r²SCAN": -67, "HSE06": -68, "PBEsol": -58}, "[1 0 -1]": {"r²SCAN": 7, "HSE06": 9, "PBEsol": 7}, "[1 0 1]": {"r²SCAN": 34, "HSE06": 36, "PBEsol": 32}}}, "classical_rates_with_an_assumed_prefactor_of_1e13_per_s": {"at_400_°C": {"log10_of_hops_per_s": {"r²SCAN": 5.9, "HSE06": 5.7, "PBEsol": 6.3}, "factor_at_1_GPa_of_pressure": {"r²SCAN": 1.0, "HSE06": 1.0, "PBEsol": 1.1}, "range_of_the_methods_in_decades": 0.5}}}, "agreement_of_the_methods": "Each of the defect's volumes and slopes has 3 methods. Of the 11 that aren't close to zero, they differ on the sign of 1 (the migration volume), and their range is a median 12% of the largest size.", "series_in_r²SCAN": {"hydrostatic_pressure": {"volume_change_%": [-1.5, 0.0, 1.5], "pressure_GPa": [1.17, 0.0, -1.1], "lowest_form": {"mean_distance_from_Sn_to_its_4_nearest_Al_Å": [2.725, 2.735, 2.746]}, "saddle": {"mean_distance_from_Sn_to_its_2_nearest_As_Å": [2.626, 2.635, 2.644]}, "barrier_eV": [0.951, 0.952, 0.95]}, "biaxial_strain_on_(0 0 1)_unless_another_is_named": {"strain_%": [-2.0, -1.0, 0.0, 1.0, 2.0], "stress_GPa": [-2.55, -1.23, 0.0, 1.15, 2.24], "volume_change_per_unit_strain": 1.05, "lowest_form": {"mean_distance_from_Sn_to_its_4_nearest_Al_Å": [2.721, 2.728, 2.735, 2.743, 2.75]}, "saddle": {"plane": ["(0 1 0)", "(0 1 0)", null, "(0 0 1)", "(0 0 1)"], "mean_distance_from_Sn_to_its_2_nearest_As_Å": [2.609, 2.622, 2.635, 2.638, 2.642]}, "barrier_eV": [0.841, 0.904, 0.952, 0.926, 0.892]}, "uniaxial_stress_along_[1 1 0]_unless_another_is_named": {"strain_%": [-1.0, 0.0, 1.0], "stress_GPa": [-1.2, 0.0, 1.15], "volume_change_per_unit_strain": 0.52, "lowest_form": {"mean_distance_from_Sn_to_its_4_nearest_Al_Å": [2.732, 2.735, 2.739]}, "saddle": {"direction": ["[1 1 0]", null, "[1 -1 0]"], "mean_distance_from_Sn_to_its_2_nearest_As_Å": [2.633, 2.635, 2.636]}, "barrier_eV": [0.906, 0.952, 0.884]}}, "run_times": ["r²SCAN relaxation and search for lower states of the perfect supercell, in the DFT code (256 atoms): 180 s on 32 vCPUs (AMD EPYC).", "r²SCAN relaxation and search for lower states, in the DFT code (257 atoms): 285 s on 32 vCPUs (AMD EPYC 9755).", "r²SCAN relaxations and searches for lower states under strain of the perfect supercell, in the DFT code, 5 runs (256 atoms): 453 to 1,077 s each on 32 vCPUs (AMD EPYC).", "r²SCAN relaxations and searches for lower states under strain, in the DFT code (257 atoms): 2,192 s on 32 vCPUs (AMD EPYC 9755).", "r²SCAN saddle search and search for lower states, in the DFT code (257 atoms): 1,408 s on 32 vCPUs (AMD EPYC 9755).", "r²SCAN saddle searches and searches for lower states under strain, in the DFT code (257 atoms): 4,169 s on 32 vCPUs (AMD EPYC 9755).", "HSE06 relaxation and search for lower states of the perfect supercell, in the DFT code (256 atoms): 62 s on one H200.", "HSE06 relaxation and search for lower states, in the DFT code (257 atoms): 63 s on one H100.", "HSE06 saddle search and search for lower states, in the DFT code (257 atoms): 75 s on one H100.", "PBEsol relaxation and search for lower states of the perfect supercell, in the DFT code (256 atoms): 256 s on 16 vCPUs (AMD EPYC).", "PBEsol relaxation and search for lower states, in the DFT code (257 atoms): 300 s on 16 vCPUs (Intel Xeon 6975P-C).", "PBEsol saddle search and search for lower states, in the DFT code (257 atoms): 392 s on 16 vCPUs (AMD EPYC 9755)."]}